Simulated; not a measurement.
{"formula": "PbV4Se8", "space_group": "C2/m", "property": "plasma frequency and Fermi velocity", "method": {"name": "r²SCAN", "program": "The DFT code and BoltzTraP2 26.3.1", "known_error": "In our tests on 28 metals, its plasma frequencies missed the measured ones by 13% in the median and were mostly too high, most of all in the magnets Fe and FeSn, at 1.7 and 2.6 times the measured."}, "notes": ["BoltzTraP2 interpolated the bands from 504 irreducible k-points. The sums over the Fermi surface are at 300 K, without spin–orbit coupling. The plasma frequency is Drude's, unscreened. All electrons are taken to have one mean free path λ, which isn't calculated. Correlations that make electrons heavier are left out.", "These are the figures of the magnetic order that is given, and can change much with that order.", "The remaining notes are on the crystal's structure and ground state.", "Without a U, r²SCAN can turn an insulating sulfide or selenide with moments into a metal, as r²SCAN did GaV₄S₈ in our tests, though most such metals had no gap in HSE06 either.", "r²SCAN can give a metal moments that are too large, or that the real one lacks, and can choose the wrong order."], "caution": "The crystal's structure or ground state is in some doubt; see the notes after the results.", "structure": {"cell": {"a": 12.251, "b": 7.141, "c": 9.276, "beta": 128.81}, "sites": [["Pb", "2a", 0, 0, 0], ["V", "4h", 0, 0.2826, 0.5], ["V", "4i", 0.2742, 0, 0.5036], ["Se", "4i", 0.007, 0, 0.3308], ["Se", "4i", 0.4689, 0, 0.2686], ["Se", "8j", 0.2367, 0.2547, 0.2957]], "relaxed_in": "r²SCAN", "starting_structure": "a calculated one from the Alexandria database"}, "values": {"plasma_frequency_eV": 0.49, "rms_fermi_velocity_1e5_m_per_s": 0.76, "resistivity_times_mean_free_path_1e-16_ohm_m2": 173, "lowest_plasma_frequency_eV": 0.24, "highest_plasma_frequency_eV": 0.59, "resistivity_times_mean_free_path_along_best_axis_1e-16_ohm_m2": 123, "resistivity_times_mean_free_path_along_worst_axis_1e-16_ohm_m2": 647, "spin_polarisation_of_current_percent": 94}, "ground_state": {"method": "r²SCAN", "program": "dft", "energy_above_hull_meV_per_atom": 24, "magnetic_order": "ferromagnetic", "kind_of_order_is_decided_in_this_method": false}, "notes_on_the_results": {"notes": ["The plasma frequency is 0.59 eV along b, 0.56 at 3° from the normal to the ab plane and 0.24 at 3° from a, with a root mean square of 0.49.", "The resistivity times λ is 123 × 10⁻¹⁶ Ω m² normal to the ab plane, 130 along b and 647 along a, with a harmonic mean of 173.", "The mean plasma frequency is 0.48 eV for the majority spin and 0.09 eV for the minority spin, which add in squares. In these sums the two spins have 0.38 and 0.00 states per eV and atom. With one relaxation time, the current's spin polarisation is 94%, in favour of the majority spin.", "The remaining notes are on the crystal's structure and ground state.", "Learned potentials relaxed some other structures of this formula and put them higher, and DFT didn't calculate them, so one may still be lower.", "The magnetic order is undecided, since the lowest states are too close to rank with confidence."]}, "run_times": {"this_property": ["r²SCAN single point with band energies, 5 runs (13 atoms, 294 k-points, spin-polarised): from 54 s (bands at 196 k-points) to 3.3 min (bands at 320 k-points) on 16 vCPUs (Intel Xeon), summing to 9.2 min.", "BoltzTraP2, band interpolation and Boltzmann transport, 3 runs (13 atoms, 9 bands): from 3 s (72 irreducible k-points) to 3 s (504 irreducible k-points) on 4 vCPUs (Intel Xeon), summing to 9 s.", "Together these used 2.5 vCPU-hours."]}}